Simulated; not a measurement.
{"formula": "CsZnSnBr5", "space_group": "C2/c", "property": "orbital make-up of the electronic states", "method": {"name": "r²SCAN+rVV10, with Löwdin's projections of the states", "program": "our DFT code", "known_error": "In our tests on 61 crystals, our DFT code and VASP agreed within 0.05 eV on a centre and 1 point on a share nine times in ten, but another choice of orbitals often changes a share by 10 to 60% of itself, and typically moves a centre by 0.1 eV, or by 0.3 for an early metal's d and 0.7 for a metal's p."}, "notes": ["Our DFT code projects the states on free atoms' orbitals, made orthogonal by Löwdin's method, and our own script averages over energy, so counts and shares are approximate.", "A shell's centre is the mean energy of the middle 80% of its filled states, over all its element's atoms, and its marks are the means around their 10% and 90% points. Its count includes its share of the bonds, so a formally empty shell has one too.", "In our tests against measurement (in arXiv:1505.05245 and arXiv:2007.11150), r²SCAN put the d states of Zn and Cd 1.6 to 3.2 eV too high.", "Energies are from the valence-band top, and states are counted down to −17 eV. A shell may have gaps between its marks, so its centre is a mean and needn't be a level. Weight in a distant band can pull a mark far out, and the centre too.", "The shares of the highest filled and the lowest empty state are means over any states that are degenerate with them. Those within 0.3 eV can differ, since a flatter band nearby can outweigh that state.", "The rest of the states lies in shells that aren't named, such as most elements' outer s, or in no orbital, as between the atoms. Most metals' empty p shells aren't projected on, so their neighbours' counts and shares take in part of that weight.", "The empty d shell of Cs isn't projected on, so the other atoms' shares take in part of that weight.", "These states are calculated without spin–orbit coupling, which would split Br 4p, Cs 5p and Sn 5p.", "The remaining notes are on the crystal's structure and ground state.", "The gap of a halide in r²SCAN+rVV10 is typically 25 to 35% too narrow, by our tests."], "structure": {"cell": {"a": 9.655, "b": 13.015, "c": 10.278, "beta": 114.81}, "sites": [["Cs", "4e", 0, 0.3582, 0.25], ["Zn", "4e", 0, 0.6891, 0.25], ["Sn", "4a", 0, 0, 0], ["Br", "4e", 0, 0.0919, 0.25], ["Br", "8f", 0.1136, 0.2117, 0.6224], ["Br", "8f", 0.184, 0.4153, 0.9416]], "relaxed_in": "r²SCAN+rVV10", "starting_structure": "a calculated one from the Alexandria database"}, "values": {"filled_shells": {"Cs 5p": {"electrons_per_atom": 6.0, "centre_eV": -7.66, "lower_mark_eV": -7.7, "upper_mark_eV": -7.5}, "Zn 3d": {"electrons_per_atom": 10.0, "centre_eV": -6.61, "lower_mark_eV": -6.8, "upper_mark_eV": -6.1}, "Sn 5s": {"electrons_per_atom": 2.0, "centre_eV": -5.2, "lower_mark_eV": -7.8, "upper_mark_eV": -0.4}, "Sn 5p": {"electrons_per_atom": 1.4, "centre_eV": null, "lower_mark_eV": null, "upper_mark_eV": -2.4}, "Br 4p": {"electrons_per_atom": 5.5, "centre_eV": -2.44, "lower_mark_eV": -4.5, "upper_mark_eV": -1.5}}, "shares_within_0.3_eV_of_the_valence_band_top_percent": {"Br 4p": 66, "Sn 5s": 30, "Sn 5p": 1, "the rest": 3}, "shares_within_0.3_eV_of_the_conduction_band_bottom_percent": {"Sn 5p": 58, "Br 4p": 13, "the rest": 29}, "shares_of_the_highest_filled_state_percent": {"Br 4p": 67, "Sn 5s": 31, "the rest": 2}, "shares_of_the_lowest_empty_state_percent": {"Sn 5p": 58, "Br 4p": 11, "the rest": 31}}, "ground_state": {"method": "r²SCAN+rVV10", "program": "our DFT code", "energy_above_hull_meV_per_atom": 56, "magnetic_order": "none"}, "notes_on_the_results": {"notes": ["Part of Sn 5p lies far down, among the s bands, which pull its lower mark down to −14.8 eV, and can pull its centre too, which comes out at −4.63 eV, so neither is given as a value.", "The highest energy at which Cs 5p holds most of the states is −7.57 eV, and the next band begins 0.35 eV above that."]}, "run_times": {"this_property": ["Our DFT code, r²SCAN+rVV10 single point with density of states (16 atoms, 48 k-points, 384-point k-mesh for the density of states): 34 s on 16 vCPUs (AMD EPYC)."]}}